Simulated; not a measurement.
{"formula": "La3VO5(OH)3", "space_group": "P2_1/m", "property": "band gap", "method": {"name": "HSE06, without phonons or spin–orbit coupling", "program": "dft", "known_error": "In our tests on seven magnetic oxides of Ti or V, HSE06's gap was 0.9 to 2.2 eV wider than the measured one."}, "notes": ["The least direct gap is taken within one spin.", "HSE06's band edges were sought on its k-mesh, at points where the ground state's bands lie at or near their edges, and where its own levels pointed to a narrower gap. So a place that symmetry doesn't fix is usually taken from those bands, and is only rough.", "Excitations within a partly filled d shell can absorb light far below this gap.", "Coordinates of k are in the reciprocal axes of the conventional cell.", "The remaining notes are on the crystal's structure and ground state.", "r²SCAN+U can choose the wrong magnetic order, or give one to a crystal that really has none.", "A U can give moments to a compound with one d electron that really has none, as it does the metal SrVO₃, and VO₂, whose ions really pair."], "caution": "The crystal's structure or ground state is in some doubt; see the notes after the results.", "structure": {"cell": {"a": 5.689, "b": 10.685, "c": 6.405, "beta": 104.53}, "sites": [["La", "2e", 0.2235, 0.25, 0.1993], ["La", "4f", 0.3114, 0.0435, 0.6984], ["V", "2e", 0.8092, 0.25, 0.5284], ["O", "2e", 0.4624, 0.25, 0.9118], ["O", "2e", 0.9457, 0.25, 0.7975], ["O", "4f", 0.0112, 0.628, 0.5962], ["O", "4f", 0.2651, 0.021, 0.0692], ["O", "4f", 0.4565, 0.6325, 0.5397], ["H", "2e", 0.6329, 0.25, 0.9133], ["H", "4f", 0.155, 0.5412, 0.0989]], "relaxed_in": "r²SCAN+U (U = 1 eV on V)", "starting_structure": "a calculated one from the Materials Project"}, "values": {"band_gap_eV": 3.47, "gap_type": "indirect, but nearly direct", "valence_top_at": "zone-boundary point k = (0.5, 0, −0.5)", "conduction_bottom_at": "zone-boundary point k = (0.5, 0, 0)", "least_direct_gap_eV": 3.5, "least_direct_gap_at": "near k = (0.44, 0, −0.02)", "sizes_of_the_largest_moments_within_atomic_spheres_μB": {"V": 0.72}}, "ground_state": {"method": "r²SCAN+U", "program": "dft", "energy_above_hull_meV_per_atom": 0, "band_gap_eV": 1.86, "magnetic_order": "ferromagnetic", "kind_of_order_is_decided_in_this_method": false}, "notes_on_the_results": {"notes": ["Both edges belong to the majority spin.", "The remaining notes are on the crystal's structure and ground state.", "The magnetic order is undecided, since the lowest states are too close to rank with confidence.", "The gap depends on the order: in r²SCAN+U and on the same k-points, another state, with opposed spins and no net moment, has a gap that is 0.05 eV wider."]}, "run_times": {"this_property": ["HSE06 single point with band energies (30 atoms, 18 k-points, bands at 7 k-points, spin-polarised): 68 s on 16 vCPUs (AMD EPYC)."]}}